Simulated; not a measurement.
{"series": "Knocking Si, kicked with any ligands of its own, off amorphous Si₃N₄, along the normal", "what_changes": "the face and its ending, and with them the slab", "about": "These values are gathered from the members' own records, and the series may have further members that aren't given here. A pair of members is compared in the methods that have both. The methods disagree on it if two put it in opposite orders, each by more than any stated margin, and it's otherwise too close to tell if one is within that margin. Signs are counted likewise. A percentage is null where the mean size is within the margin. Agreement between methods doesn't show that they're right.", "quantities": [{"quantity": "the least kick that takes it off, in eV", "methods_and_checks": ["Molecular dynamics in r²SCAN in VASP, on few k-points, with each threshold found to within 3%. Where surfaces are compared, each has one site, chosen for its few bonds to the host, and beside a foreign atom if any is. It needn't be the easiest site. A group's atoms all get the same velocity, and the threshold for a recoil of just one of them could be quite different. A sample was searched again in other functionals. Three thresholds in r²SCAN were checked against electron-beam damage. A threshold's largest part is the energy to free an atom, which was checked by 24 elements' cohesive energies, without zero-point or spin–orbit terms. In r²SCAN those are a mean of 0.36 eV (6%) off, and the differences between elements 0.51 eV (25%), of which 94% have the right sign. The three thresholds meet the marks that were set beforehand, and those differences miss theirs, of 20%. Neither check has a surface of this sort, so it's unchecked."], "members": [{"member": "a rearranged form of amorphous Si₃N₄ with F and NH: SiF from atom 75, with 3 bonds to N", "note": "After a weaker kick it comes back while moving fast sideways, and might then bounce off.", "r²SCAN": 16.1}, {"member": "a rearranged form of amorphous Si₃N₄ with NH₂ and NH: Si(NH₂) from atom 68, with 3 bonds to N", "note": "Si(NH)(NH₂) leaves.", "r²SCAN": 14.8}]}, {"quantity": "the frozen removal energy, in eV", "methods_and_checks": ["In VASP, on few k-points. The energy to take the kicked atoms far away with every atom frozen, theirs and the slab's, as single points on the r²SCAN structure. The slab and the free atoms are each neutral, and each the lowest that a few starting spins led to. The other methods start from r²SCAN's electronic states, and only rVV10 has long-range dispersion. Nothing relaxes, so it's more than a desorption energy. It can't be measured."], "members": [{"member": "a rearranged form of amorphous Si₃N₄ with F and NH: SiF from atom 75, with 3 bonds to N", "r²SCAN": 12.24, "r²SCAN+rVV10": 12.46, "PBEsol": 12.46, "RPBE": 11.02, "HSE06": 12.41}, {"member": "a rearranged form of amorphous Si₃N₄ with NH₂ and NH: Si(NH₂) from atom 68, with 3 bonds to N", "r²SCAN": 12.22, "r²SCAN+rVV10": 12.45, "PBEsol": 12.49, "RPBE": 11.15, "HSE06": 12.44}], "agreement": {"margin": 0.1, "all methods": {"on_each_member's_sign": {"agree": 2, "disagree": 0}, "on_each_pair's_order": {"agree": 0, "disagree": 0, "too_close_to_tell": 1}}, "r²SCAN+rVV10 against r²SCAN": {"on_each_member's_sign": {"agree": 2, "disagree": 0}, "on_each_pair's_order": {"agree": 0, "disagree": 0, "too_close_to_tell": 1}, "mean_difference": 0.225, "mean_absolute_difference_as_percent_of_the_mean_size": 1.8, "mean_absolute_difference_in_changes_between_members_as_percent_of_their_mean_size": null}, "PBEsol against r²SCAN": {"on_each_member's_sign": {"agree": 2, "disagree": 0}, "on_each_pair's_order": {"agree": 0, "disagree": 0, "too_close_to_tell": 1}, "mean_difference": 0.245, "mean_absolute_difference_as_percent_of_the_mean_size": 2.0, "mean_absolute_difference_in_changes_between_members_as_percent_of_their_mean_size": null}, "RPBE against r²SCAN": {"on_each_member's_sign": {"agree": 2, "disagree": 0}, "on_each_pair's_order": {"agree": 0, "disagree": 0, "too_close_to_tell": 1}, "mean_difference": -1.15, "mean_absolute_difference_as_percent_of_the_mean_size": 9.4, "mean_absolute_difference_in_changes_between_members_as_percent_of_their_mean_size": null}, "HSE06 against r²SCAN": {"on_each_member's_sign": {"agree": 2, "disagree": 0}, "on_each_pair's_order": {"agree": 0, "disagree": 0, "too_close_to_tell": 1}, "mean_difference": 0.195, "mean_absolute_difference_as_percent_of_the_mean_size": 1.6, "mean_absolute_difference_in_changes_between_members_as_percent_of_their_mean_size": null}}}]}